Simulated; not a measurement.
{"formula": "CuInSiTe4", "space_group": "I-4", "property": "shifts of the vibrations at Γ with pressure", "method": {"name": "harmonic modes at Γ, from force constants by displacements in r²SCAN+rVV10, in cells with 2% less and more volume, with the shape and atoms relaxed", "program": "The DFT code, with our own scripts for the modes and their slopes", "known_error": "In our tests on 14 insulators without moments, half of 62 measured slopes, all under 10 cm⁻¹ per GPa, were met within 0.4, and nine in ten within 1.1."}, "notes": ["A Grüneisen parameter is −d ln ν/d ln V, and a slope is that times the frequency over the bulk modulus, both at zero pressure and 0 K.", "In our tests, two codes' Grüneisen parameters differed by up to 0.15 for lines above 170 cm⁻¹, and mostly by up to 0.4 for those from 90 to 150, and none under 90 was compared. For a line near 90 cm⁻¹ that pressure softens fast, they were −5.9 and −4.4.", "Polar modes are taken at their transverse frequencies.", "The values leave out spin–orbit coupling.", "The remaining notes are on the crystal's structure and ground state.", "r²SCAN+rVV10 puts Cu's and Ag's filled d levels too high, so such a compound's gap is typically 0.6 to 1.1 eV too narrow, and can close.", "With spin–orbit coupling a gap in r²SCAN+rVV10 is usually too narrow, so it needn't be nearer the real one than the gap without."], "values": {"highest_mode_slope_cm-1_per_GPa": 5.7, "highest_mode_gruneisen_parameter": 0.55, "least_gruneisen_parameter_of_modes_from_50_cm-1": -0.2, "modes": [{"frequency_cm-1": 54, "symmetry": "E", "allowed_in": "Raman and infrared", "gruneisen_parameter": 0.9, "slope_cm-1_per_GPa": 1.4, "kinetic_energy_and_motion": "Te 73%, In 16%"}, {"frequency_cm-1": 70, "symmetry": "B", "allowed_in": "Raman and infrared", "gruneisen_parameter": 0.8, "slope_cm-1_per_GPa": 1.6, "kinetic_energy_and_motion": "Te 43%, In 37%, Cu 21%"}, {"frequency_cm-1": 77, "symmetry": "E", "allowed_in": "Raman and infrared", "gruneisen_parameter": -0.2, "slope_cm-1_per_GPa": -0.4, "kinetic_energy_and_motion": "Te 62%, Cu 17%"}, {"frequency_cm-1": 104, "symmetry": "A", "allowed_in": "Raman", "gruneisen_parameter": 1.4, "slope_cm-1_per_GPa": 4.2, "kinetic_energy_and_motion": "Te 100%"}, {"frequency_cm-1": 107, "symmetry": "B", "allowed_in": "Raman and infrared", "gruneisen_parameter": 0.1, "slope_cm-1_per_GPa": 0.2, "kinetic_energy_and_motion": "Te 92%"}, {"frequency_cm-1": 130, "symmetry": "A", "allowed_in": "Raman", "gruneisen_parameter": 1.2, "slope_cm-1_per_GPa": 4.7, "kinetic_energy_and_motion": "Te 100%"}, {"frequency_cm-1": 149, "symmetry": "A", "allowed_in": "Raman", "gruneisen_parameter": 0.6, "slope_cm-1_per_GPa": 2.6, "kinetic_energy_and_motion": "Te 100%"}, {"frequency_cm-1": 153, "symmetry": "E", "allowed_in": "Raman and infrared", "gruneisen_parameter": 1.7, "slope_cm-1_per_GPa": 7.5, "kinetic_energy_and_motion": "Cu 54%, Te 33%; stretches Cu–Te"}, {"frequency_cm-1": 161, "symmetry": "B", "allowed_in": "Raman and infrared", "gruneisen_parameter": 1.5, "slope_cm-1_per_GPa": 7.2, "kinetic_energy_and_motion": "Cu 49%, In 26%, Te 24%; stretches Cu–Te"}, {"frequency_cm-1": 171, "symmetry": "E", "allowed_in": "Raman and infrared", "gruneisen_parameter": 1.21, "slope_cm-1_per_GPa": 6.0, "kinetic_energy_and_motion": "Te 50%, In 41%"}, {"frequency_cm-1": 181, "symmetry": "B", "allowed_in": "Raman and infrared", "gruneisen_parameter": 1.62, "slope_cm-1_per_GPa": 8.5, "kinetic_energy_and_motion": "Te 60%, Cu 20%, In 20%; stretches Cu–Te"}, {"frequency_cm-1": 308, "symmetry": "B", "allowed_in": "Raman and infrared", "gruneisen_parameter": 0.15, "slope_cm-1_per_GPa": 1.3, "kinetic_energy_and_motion": "Si 89%; stretches Si–Te"}, {"frequency_cm-1": 352, "symmetry": "E", "allowed_in": "Raman and infrared", "gruneisen_parameter": 0.55, "slope_cm-1_per_GPa": 5.7, "kinetic_energy_and_motion": "Si 89%; stretches Si–Te"}], "bulk_modulus_GPa": 34, "percent_change_of_axes_for_1_percent_of_volume": {"a": 0.37, "c": 0.26}}, "structure": {"cell": {"a": 6.192, "c": 11.266}, "sites": [["Cu", "2a", 0, 0, 0], ["In", "2b", 0, 0, 0.5], ["Si", "2c", 0, 0.5, 0.25], ["Te", "8g", 0.2335, 0.2324, 0.1383]], "relaxed_in": "r²SCAN+rVV10", "starting_structure": "a calculated one, made by putting other elements into a structure from the Materials Project or the Crystallography Open Database and relaxing it with the learned potential PET-OMat"}, "ground_state": {"method": "r²SCAN+rVV10", "program": "dft", "energy_above_hull_meV_per_atom": 18, "magnetic_order": "none"}, "notes_on_the_results": {"notes": ["A separate calculation of its harmonic spectrum, by frozen waves, found no imaginary mode at its own wavevectors."]}, "run_times": {"this_property": ["r²SCAN+rVV10 relaxation in a fixed cell, 5 runs (7 atoms, 200 k-points): from 9 s (1 step) to 17 s (4 steps) on 16 vCPUs (AMD EPYC), summing to 64 s.", "r²SCAN+rVV10 finite-difference Γ-point phonons with their ground state, 4 runs (7 atoms): from 87 s (5×5×5 k-mesh) to 5.4 min (432 k-points) on 16 vCPUs (Intel Xeon), summing to 15 min.", "Together these used 4.2 vCPU-hours."]}}